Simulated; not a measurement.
{"formula": "In4As3P", "space_group": "P-43m", "property": "point defect", "of": {"defect": "Sn on In's site"}, "method": {"name": "r²SCAN+rVV10 supercell at one k-point, searched from several starting structures in PBEsol, corrected for its size, and set against HSE06's band edges, with the energies of the states that are stable or nearly so from a larger supercell of 96 atoms", "program": "VASP 6.6.1, with our DFT code for the band edges and the permittivity, and pydefect 0.10.1 for the correction", "known_error": "Twenty donors' levels were 0.15 eV from measured ones on average, but the seven deeper than 0.1 eV were 0.4 off and the worst 1.4; formation energies were 0.5 eV off for Schottky and Frenkel pairs, nearly all in halides, and a like calculation of neutral oxygen vacancies was 0.8 eV off; those tests had no larger supercell."}, "caution": "Some of these results are doubtful; see the notes after them.", "structure": {"cell": {"a": 6.032}, "sites": [["In", "4e", 0.246, 0.246, 0.246], ["As", "3c", 0, 0.5, 0.5], ["P", "1a", 0, 0, 0]], "relaxed_in": "r²SCAN+rVV10", "starting_structure": "an ordered model of a disordered alloy, made by putting other elements into a structure from the Materials Project or the Crystallography Open Database and relaxing it with the learned potential PET-OMat"}, "values": {"host_band_gap_eV": 0.65, "stable_charges": [1, 0], "transition_levels": [{"charges": "+1/0", "above_valence_band_eV": 0.65, "below_conduction_band_eV": 0.0, "kind": "shallow donor"}], "formation_energy_with_fermi_level_at_valence_band_top_eV": {"+1": -0.53, "0": 0.12}, "formation_energy_with_fermi_level_in_mid_gap_eV": -0.21, "growth_for_these_energies": {"favours_the_defect": "most", "chemical_potentials_from_elements_at_0_K_eV": {"Sn": -0.07, "In": -0.62}, "in_equilibrium_with": ["solid InAs from the Materials Project", "solid SnAs from the Materials Project"]}}, "ground_state": {"method": "r²SCAN+rVV10", "program": "our DFT code", "energy_above_hull_meV_per_atom": 3, "magnetic_order": "none"}, "notes_on_the_results": {"notes": ["Charges from +1 to −1 were calculated, in a supercell of 48 atoms whose images lie 10.4 Å apart. There, at one mean-value k-point, away from Γ, VASP relaxed twelve defect structures with PBEsol, and then, with r²SCAN+rVV10, the best at each charge that the defect held. A relaxation stops, often at its first step in the second functional, once it is predicted to gain under 4 meV more in the first or 8 meV in the second, and that gain is counted. One that runs out of steps may have up to 50 meV left. The size correction (after Kumagai and Oba) uses a static permittivity of 13.9, from our DFT code's perturbation theory with r²SCAN. That functional gives this crystal a direct gap of only 0.37 eV, so the permittivity is a rough one, from a coarse k-mesh that avoids the points of high symmetry.", "Aligned by the mean electrostatic potential, HSE06's valence-band top lies 0.16 eV below r²SCAN+rVV10's, and its conduction-band bottom 0.14 eV above r²SCAN+rVV10's, whose gap is 0.35 eV with the supercell's settings. Unless it is said below, a deep level stays put while those edges move, so its depth changes by that edge's shift.", "With r²SCAN+rVV10, VASP also relaxed the states that are stable or nearly so in a larger supercell, of 96 atoms whose images lie 14.8 Å apart, and corrected them likewise. That changed their energies by 0.00 eV at +1. The results include those changes, while the structures and any other state's energy are the first cell's. Counting from the valence-band top, the first cell alone gave (+1/0) shallow, under 0.01 eV from the conduction-band bottom by a hydrogen-like model.", "The level (+1/0) is shallow: no deeper state of its electron was found by a search that began in PBEsol, and a hydrogen-like model with a calculated band mass of 0.056 free-electron masses binds it by under 0.01 eV.", "At a charge of +1, it has 1 P at 2.55 Å and 3 As at 2.62 Å, where In had 1 P at 2.57 Å and 3 As at 2.63 Å.", "These energies put the crystal 3 meV per atom above its competing phases of other formulas, which is within the functional's error, so it is taken as level with them, which narrows the chemical potentials' range or fixes them.", "With the Fermi level at the valence-band top, the formation energy is 2.71 eV at a charge of −1. By these runs that charge is never stable, and in a larger cell the defect may not keep it.", "With the Fermi level less than 0.53 eV above the valence-band top its energy is below zero, so it would form until it had pushed the Fermi level back.", "With so narrow a gap in r²SCAN the bands are far from parabolic, so the band mass is rough, and so is a shallow level's depth. Only the nearest neighbours are listed, so longer bonds may be left out.", "Another form of this crystal is 1 meV per atom lower, so this one may be unstable to a distortion that this supercell can't hold.", "The remaining notes are on the crystal's structure and ground state.", "In r²SCAN+rVV10, a gap as narrow as this crystal's is often half the real one, or less."]}, "run_times": {"this_property": ["Our DFT code, r²SCAN single point, 2 runs (8 atoms): 6 s (54 k-points) and 9 s (256 k-points) on 4 vCPUs (AMD EPYC).", "Our DFT code, r²SCAN single point with band energies, 4 runs (8 atoms, 5×5×5 k-mesh): from 6 s (bands at 2 k-points) to 11 s (bands at 4 k-points) on 4 vCPUs (AMD EPYC), summing to 37 s.", "Our DFT code, HSE06 single point with band energies (8 atoms, 5×5×5 k-mesh, bands at 2 k-points): 53 s on 16 vCPUs (AMD EPYC).", "Our DFT code, r²SCAN DFPT permittivity and Born charges with their ground state (8 atoms, 54 k-points): 2.2 min on 4 vCPUs (AMD EPYC).", "Our DFT code, r²SCAN DFPT Γ-point phonons with their ground state (8 atoms, 54 k-points): 11 min on 4 vCPUs (AMD EPYC).", "pydefect, finite-size charge corrections, 12 runs: 1 to 2 s each on 4 vCPUs, summing to 21 s.", "Its runs, timed or not, include those on the perfect crystal, and any on an element, but not those behind its hull of competing phases."]}}